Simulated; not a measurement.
{"material": "amorphous Ga₀.₈Al₀.₂O₁.₅ on GaN", "family": "amorphous insulators on GaN and silicon carbide", "design": {"channel": "GaN", "host": "Ga", "guest": "Al", "share": 0.2, "nitrogen": 0}, "what": "one cell of amorphous Ga₀.₈Al₀.₂O₁.₅", "formula": "Al10Ga40O75", "method": "Quenched from the melt with the learned potential PET-MAD, which also gave the vibrations, and relaxed with its cell in r²SCAN (our DFT code). The gap with vibrations is from one snapshot, so its difference from the gap at rest is noisy. A gap is at Γ. It passes over one filled level for every 20 anions, and up to as many empty ones that are spread over fewer than ten atoms. The optical permittivity is from r²SCAN in VASP.", "check_against_measurements": {"summary": "Barriers for holes were compared with 18 photoemission values from three groups, mostly of simple oxides on GaN. A change of insulator within one group's values was 0.63 eV off, against 1.03 eV for predicting no change, but among the metal oxides alone it was hardly better than predicting no change. Barriers for electrons failed the same check (1.6 eV off, no better than no change), and oxynitrides, the interface's own dipole and the other properties are unchecked.", "properties": {"barrier for holes": {"bar": "missed, with an error in a change of 0.63 eV, where 0.5 was allowed and predicting no change gives 1.03", "least_change_taken_as_resolved": "0.65 eV"}}, "failed": {"barrier for electrons": "an error in a change of 1.63 eV, against a bar of 0.50 and 1.60 for predicting no change"}}, "known_limit": "Against 12 measured cases on GaN and SiC, ten of this method's conduction edges were within about 0.8 eV, as often high as low. MgO's was about 3 eV too low, and that of an oxide of Al and Ti 1.5 eV too high. So a change in the barrier for electrons between insulators was no better than predicting none.", "caveats": ["By our own rule, a cell is partly crystallised if its cations' strongest Bragg peak is over half a perfect crystal's. Glassy ones have 0.15 to 0.4 of it, and some lie between.", "The hybrid's gaps of these glasses can miss those of real films by about 2 eV either way. Silica's is 9.9 eV against a measured 8.9 (Afanas'ev and Stesmans, 2000), and MgO's barriers on GaN are 2.3 eV for holes and 0.1 for electrons, against a measured 1.2 and 2.8 (Supardan and colleagues, 2019)."], "quench_ps": 14.7, "partly_crystallised": false, "density_g_cm3": 4.647, "optical_permittivity_zz": 3.294, "gap_ev": {"r2scan": 2.75, "hse06": 3.915, "dielectric_dependent_pbe0": 5.197, "dielectric_dependent_pbe0_with_vibrations": 4.882}, "cations": {"Al": {"anions_around": 4.4, "median_bond_angstrom": 1.785}, "Ga": {"anions_around": 4.55, "median_bond_angstrom": 1.89}}, "largest_force_left_ev_angstrom": 0.031, "structure_from_learned_potential": {"lattice_angstrom": [[11.525, 0.0, 0.0], [0.0, 11.525, 0.0], [0.0, 0.0, 11.525]], "sites_fractional": [["O", 0.8053, 0.5237, 0.8689], ["O", 0.4211, 0.1894, 0.4306], ["Ga", 0.8008, 0.9568, 0.768], ["O", 0.0235, 0.1384, 0.6809], ["Ga", 0.2584, 0.4361, 0.3842], ["O", 0.8333, 0.2671, 0.6233], ["O", 0.9508, 0.8111, 0.9177], ["Ga", 0.8856, 0.6587, 0.9223], ["Al", 0.3477, 0.8661, 0.3411], ["O", 0.3562, 0.5586, 0.3285], ["O", 0.5566, 0.0092, 0.5028], ["O", 0.2925, 0.0067, 0.3031], ["Ga", 0.8179, 0.1356, 0.9951], ["Al", 0.9674, 0.9768, 0.1461], ["O", 0.8907, 0.629, 0.3101], ["Ga", 0.2631, 0.9662, 0.1334], ["O", 0.3187, 0.1202, 0.1142], ["Ga", 0.7257, 0.862, 0.0302], ["O", 0.8933, 0.8678, 0.6661], ["Al", 0.0296, 0.0805, 0.822], ["O", 0.5001, 0.2565, 0.9481], ["O", 0.3684, 0.0797, 0.8677], ["O", 0.659, 0.4716, 0.6389], ["Ga", 0.6035, 0.858, 0.4749], ["O", 0.2142, 0.5115, 0.1469], ["O", 0.9527, 0.4123, 0.2154], ["Al", 0.5835, 0.8031, 0.7916], ["O", 0.2432, 0.5777, 0.7292], ["O", 0.7101, 0.0527, 0.6746], ["O", 0.6914, 0.0562, 0.298], ["O", 0.8807, 0.0641, 0.8596], ["Ga", 0.6389, 0.5902, 0.0856], ["Ga", 0.8628, 0.783, 0.5283], ["O", 0.509, 0.1434, 0.239], ["O", 0.8318, 0.2926, 0.0412], ["O", 0.0966, 0.2938, 0.0838], ["Al", 0.986, 0.1084, 0.3932], ["Ga", 0.2846, 0.6501, 0.8771], ["O", 0.7406, 0.6995, 0.0197], ["O", 0.0518, 0.4237, 0.6408], ["Ga", 0.9763, 0.2961, 0.6817], ["O", 0.7176, 0.5331, 0.2128], ["Ga", 0.2732, 0.1677, 0.7753], ["Ga", 0.6557, 0.6329, 0.6084], ["O", 0.4925, 0.8178, 0.9296], ["O", 0.4967, 0.9329, 0.7458], ["Ga", 0.3764, 0.2435, 0.5724], ["O", 0.1122, 0.707, 0.2278], ["Ga", 0.3562, 0.4689, 0.6719], ["O", 0.4779, 0.4332, 0.7842], ["Ga", 0.6435, 0.5005, 0.8161], ["O", 0.2582, 0.3011, 0.2861], ["Ga", 0.9784, 0.3661, 0.3736], ["Ga", 0.7356, 0.3701, 0.5477], ["O", 0.1372, 0.7941, 0.6417], ["O", 0.709, 0.8695, 0.8607], ["O", 0.0951, 0.9423, 0.8195], ["O", 0.983, 0.6479, 0.7741], ["O", 0.6947, 0.33, 0.8174], ["O", 0.6678, 0.2276, 0.4897], ["O", 0.3984, 0.6262, 0.5789], ["Ga", 0.1107, 0.6207, 0.0951], ["Ga", 0.284, 0.7261, 0.6355], ["O", 0.9464, 0.115, 0.0867], ["O", 0.9607, 0.302, 0.8447], ["O", 0.5038, 0.6541, 0.1502], ["Ga", 0.4551, 0.636, 0.4264], ["Ga", 0.1225, 0.8634, 0.4956], ["O", 0.6099, 0.6018, 0.4448], ["O", 0.1013, 0.4876, 0.3937], ["O", 0.2889, 0.3117, 0.9693], ["Ga", 0.6113, 0.0493, 0.1593], ["Ga", 0.827, 0.3702, 0.9014], ["O", 0.6825, 0.0638, 0.0188], ["Ga", 0.1328, 0.135, 0.5652], ["Ga", 0.7608, 0.5712, 0.3857], ["Ga", 0.8123, 0.9607, 0.3257], ["O", 0.6087, 0.6512, 0.7687], ["O", 0.0525, 0.2384, 0.4744], ["O", 0.5945, 0.8898, 0.1311], ["O", 0.1441, 0.1693, 0.87], ["Ga", 0.0169, 0.8046, 0.7562], ["O", 0.2838, 0.9071, 0.9792], ["O", 0.3428, 0.4, 0.5203], ["Al", 0.9573, 0.2684, 0.1461], ["Ga", 0.1221, 0.8611, 0.9598], ["O", 0.7558, 0.8437, 0.4184], ["Ga", 0.8727, 0.5406, 0.1762], ["Ga", 0.4441, 0.4194, 0.9713], ["O", 0.3263, 0.7813, 0.7838], ["O", 0.1627, 0.7045, 0.9663], ["O", 0.3726, 0.5702, 0.9759], ["Ga", 0.3503, 0.1604, 0.2818], ["O", 0.1237, 0.4744, 0.8987], ["O", 0.3049, 0.3105, 0.7124], ["O", 0.504, 0.185, 0.6744], ["O", 0.8262, 0.4239, 0.4279], ["O", 0.9668, 0.9865, 0.2961], ["O", 0.2769, 0.1116, 0.6219], ["O", 0.2664, 0.8079, 0.4583], ["O", 0.0953, 0.0158, 0.4707], ["Ga", 0.5741, 0.1377, 0.3928], ["Al", 0.3726, 0.1806, 0.9859], ["Al", 0.3841, 0.9132, 0.8604], ["O", 0.858, 0.0627, 0.4683], ["Ga", 0.2435, 0.3527, 0.1292], ["O", 0.5967, 0.4856, 0.9751], ["O", 0.9576, 0.5894, 0.0519], ["O", 0.833, 0.9057, 0.1416], ["O", 0.6284, 0.7974, 0.6196], ["O", 0.4809, 0.7979, 0.3898], ["O", 0.9514, 0.2202, 0.2933], ["O", 0.8052, 0.6383, 0.5411], ["Ga", 0.115, 0.3212, 0.9269], ["Al", 0.7744, 0.1397, 0.5633], ["O", 0.3488, 0.8325, 0.1877], ["O", 0.1047, 0.934, 0.102], ["Al", 0.5554, 0.0395, 0.6554], ["Ga", 0.5466, 0.2788, 0.7977], ["Ga", 0.045, 0.6413, 0.351], ["Ga", 0.373, 0.5555, 0.1594], ["Ga", 0.4704, 0.7986, 0.0878], ["Ga", 0.0804, 0.5236, 0.7563], ["O", 0.0048, 0.7662, 0.4524], ["O", 0.4124, 0.4017, 0.1324]]}, "structure_after_r2scan": {"lattice_angstrom": [[11.927, 0.166, 0.058], [0.166, 11.255, -0.014], [0.058, -0.014, 11.338]], "sites_fractional": [["O", 0.7977, 0.5183, 0.8566], ["O", 0.4356, 0.2013, 0.4335], ["Ga", 0.8061, 0.9373, 0.7798], ["O", 0.0334, 0.129, 0.6777], ["Ga", 0.2533, 0.4428, 0.387], ["O", 0.8392, 0.2653, 0.6318], ["O", 0.8941, 0.8172, 0.8846], ["Ga", 0.8662, 0.6562, 0.9094], ["Al", 0.3526, 0.8703, 0.3533], ["O", 0.3525, 0.5641, 0.333], ["O", 0.5632, 0.0095, 0.4995], ["O", 0.3035, 0.0165, 0.3166], ["Ga", 0.8208, 0.1326, 0.9944], ["Al", 0.9722, 0.9673, 0.1442], ["O", 0.8848, 0.6332, 0.3061], ["Ga", 0.2683, 0.9742, 0.148], ["O", 0.3268, 0.1251, 0.1198], ["Ga", 0.7241, 0.863, 0.029], ["O", 0.897, 0.867, 0.6559], ["Al", 0.024, 0.0839, 0.8245], ["O", 0.4949, 0.2553, 0.9496], ["O", 0.3641, 0.0815, 0.8643], ["O", 0.6613, 0.4686, 0.6401], ["Ga", 0.6083, 0.8542, 0.4705], ["O", 0.2126, 0.5128, 0.148], ["O", 0.95, 0.4153, 0.2101], ["Al", 0.5812, 0.8047, 0.7927], ["O", 0.2444, 0.5803, 0.7371], ["O", 0.7128, 0.0437, 0.6803], ["O", 0.6978, 0.0626, 0.2939], ["O", 0.878, 0.0675, 0.8524], ["Ga", 0.6338, 0.5888, 0.0926], ["Ga", 0.8648, 0.7811, 0.5205], ["O", 0.5152, 0.151, 0.2402], ["O", 0.8378, 0.2929, 0.0375], ["O", 0.0984, 0.2879, 0.0901], ["Al", 0.9781, 0.1013, 0.3944], ["Ga", 0.289, 0.6623, 0.8769], ["O", 0.7315, 0.6956, 0.0228], ["O", 0.0782, 0.4137, 0.6545], ["Ga", 0.9854, 0.2928, 0.6671], ["O", 0.7191, 0.5303, 0.2151], ["Ga", 0.2663, 0.1699, 0.7731], ["Ga", 0.6604, 0.6326, 0.6097], ["O", 0.4874, 0.814, 0.9299], ["O", 0.495, 0.9326, 0.7421], ["Ga", 0.3802, 0.2448, 0.5765], ["O", 0.0876, 0.7018, 0.1976], ["Ga", 0.3577, 0.4731, 0.6753], ["O", 0.4801, 0.4357, 0.7866], ["Ga", 0.641, 0.496, 0.8174], ["O", 0.26, 0.3029, 0.2918], ["Ga", 0.9785, 0.3676, 0.3695], ["Ga", 0.7424, 0.3667, 0.5493], ["O", 0.1325, 0.7955, 0.6447], ["O", 0.6887, 0.8805, 0.8651], ["O", 0.0801, 0.9353, 0.8368], ["O", 0.9857, 0.6423, 0.7776], ["O", 0.6912, 0.3208, 0.8234], ["O", 0.6764, 0.2254, 0.4969], ["O", 0.397, 0.6268, 0.5845], ["Ga", 0.1015, 0.6006, 0.0664], ["Ga", 0.2813, 0.7353, 0.6316], ["O", 0.9497, 0.1078, 0.0801], ["O", 0.9677, 0.2998, 0.8399], ["O", 0.4999, 0.6521, 0.1567], ["Ga", 0.4579, 0.6314, 0.4304], ["Ga", 0.1162, 0.8596, 0.495], ["O", 0.6103, 0.6012, 0.4452], ["O", 0.0979, 0.4898, 0.3889], ["O", 0.2817, 0.3108, 0.9687], ["Ga", 0.6135, 0.0553, 0.1583], ["Ga", 0.8289, 0.3618, 0.8889], ["O", 0.6904, 0.0639, 0.0206], ["Ga", 0.1359, 0.1349, 0.5559], ["Ga", 0.7606, 0.5698, 0.3827], ["Ga", 0.8104, 0.9533, 0.3122], ["O", 0.6084, 0.6509, 0.7708], ["O", 0.0388, 0.2451, 0.485], ["O", 0.5933, 0.8924, 0.1322], ["O", 0.1429, 0.1633, 0.8706], ["Ga", 0.0107, 0.8018, 0.7583], ["O", 0.2978, 0.9119, 0.9883], ["O", 0.3328, 0.4033, 0.5239], ["Al", 0.9594, 0.2658, 0.1426], ["Ga", 0.1518, 0.8736, 0.9653], ["O", 0.755, 0.8381, 0.41], ["Ga", 0.8679, 0.5468, 0.1679], ["Ga", 0.4473, 0.4237, 0.9726], ["O", 0.3205, 0.795, 0.7812], ["O", 0.1562, 0.7116, 0.9525], ["O", 0.369, 0.5772, 0.9798], ["Ga", 0.3635, 0.1697, 0.2879], ["O", 0.1171, 0.4799, 0.92], ["O", 0.3178, 0.3117, 0.7221], ["O", 0.5076, 0.1822, 0.6738], ["O", 0.8306, 0.4212, 0.4281], ["O", 0.9617, 0.9769, 0.2958], ["O", 0.2752, 0.1183, 0.6144], ["O", 0.2651, 0.8117, 0.4666], ["O", 0.0973, 0.0161, 0.459], ["Ga", 0.5838, 0.1429, 0.3954], ["Al", 0.3709, 0.183, 0.9847], ["Al", 0.3891, 0.9178, 0.8585], ["O", 0.8585, 0.0576, 0.4719], ["Ga", 0.2425, 0.3505, 0.1308], ["O", 0.593, 0.4856, 0.9789], ["O", 0.9448, 0.5919, 0.0371], ["O", 0.8367, 0.9009, 0.1378], ["O", 0.6332, 0.7996, 0.6198], ["O", 0.4796, 0.798, 0.3997], ["O", 0.9587, 0.2164, 0.2912], ["O", 0.804, 0.6363, 0.5389], ["Ga", 0.1129, 0.3179, 0.9316], ["Al", 0.7794, 0.1337, 0.5745], ["O", 0.3514, 0.8342, 0.1975], ["O", 0.1157, 0.9412, 0.1098], ["Al", 0.5655, 0.0353, 0.6552], ["Ga", 0.5475, 0.2747, 0.7985], ["Ga", 0.0379, 0.6412, 0.3324], ["Ga", 0.3662, 0.5592, 0.1613], ["Ga", 0.4717, 0.8016, 0.0924], ["Ga", 0.0912, 0.5241, 0.7664], ["O", 0.0063, 0.762, 0.4465], ["O", 0.408, 0.4012, 0.1326]]}, "run_times": ["r²SCAN and HSE06 on the channel's crystal in our DFT code (4 atoms): 11 s on 16 vCPUs (Intel Xeon).", "melt, quench and vibrations of the glass with PET-MAD, 6 runs (125 atoms): 2,249 to 2,821 s each on 4 vCPUs (AMD EPYC).", "r²SCAN relaxation of the glass in our DFT code, 6 runs (125 atoms): 115 to 425 s each on 16 vCPUs (AMD EPYC, Intel Xeon).", "levels of the glass in our DFT code, once with HSE06 and twice with dielectric-dependent PBE0, 6 runs (125 atoms): 427 to 849 s each on 16 vCPUs (AMD EPYC, Intel Xeon).", "melt and quench of the insulator on the channel with PET-MAD, 10 runs (302 atoms): 1,309 to 2,416 s each on 16 vCPUs (AMD EPYC, Intel Xeon).", "r²SCAN relaxation of the stack in our DFT code, 10 runs (392 atoms): 257 to 1,077 s each on 16 vCPUs (AMD EPYC, Intel Xeon)."]}